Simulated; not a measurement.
{"formula": "YPtGe2", "space_group": "Immm", "property": "Seebeck coefficient against doping and temperature", "of": {"carriers": "holes"}, "method": {"name": "Boltzmann equation at a constant relaxation time, on r²SCAN's bands with spin–orbit coupling", "program": "The DFT code and BoltzTraP2 26.3.1", "known_error": "In our tests on six undoped semimetals at 300 K, it had the wrong sign in four, and missed the measured coefficients by 9 to 177 μV/K. In later tests with the DFT code on ScAs and WSi₂, whose bands overlap by over 1 eV, it had the right signs, and missed their small coefficients by up to 7 μV/K. Our only test on a doped crystal whose bands overlap by over 0.1 eV in r²SCAN was Cu₃SbSe₄, which is really a semiconductor, and there it missed measured coefficients by up to 340 μV/K. Our checks add no k-points between the lines that a note describes, so a value can occasionally be off by several times what they show, above all where many bands cross near an edge, as in a supercell."}, "notes": ["Each mass is that of one parabolic band with as many holes and the same conductivity or Seebeck coefficient. Those are of the holes alone, and count the undoped crystal's own among them.", "The values without an axis are for grains of all orientations side by side.", "While one sign of carrier conducts, the coefficient depends on how the relaxation time changes with energy, and not on its length. The second set of values has scattering in proportion to the density of states, which in doped crystals missed measurements by more, nearly always falling short, and sometimes had the wrong sign. Among undoped semimetals it had the measured sign in CoSi, NbP, NbAs, TaAs and ScAs, but on r²SCAN's bands not in Fe₂VAl.", "Doping only moves the Fermi level in the static crystal's bands, which is crude at 10²¹ per cm³. Phonon drag and polarons are left out, and whether the crystal can be so doped or so heated isn't calculated."], "caution": "Some of these results are doubtful; see the notes after them.", "values": {"net_doping_per_cm3": [1e+18, 1e+19, 1e+20, 1e+21], "seebeck_coefficient_microvolt_per_K": {"300 K": [2, 2, 2, 3], "600 K": [5, 5, 5, 7], "900 K": [8, 8, 8, 10]}, "seebeck_coefficient_with_scattering_by_density_of_states_microvolt_per_K": {"300 K": [-3, -3, -3, 4], "600 K": [4, 4, 4, 8], "900 K": [9, 9, 9, 11]}, "seebeck_coefficient_by_axis_microvolt_per_K": {"a": {"300 K": [7, 7, 8, 10], "600 K": [13, 13, 14, 16], "900 K": [18, 18, 19, 20]}, "b": {"300 K": [7, 7, 6, 2], "600 K": [7, 7, 7, 7], "900 K": [6, 6, 7, 9]}, "c": {"300 K": [-8, -8, -8, -8], "600 K": [-10, -10, -10, -8], "900 K": [-8, -8, -8, -6]}}, "conductivity_over_relaxation_time_1e18_per_ohm_m_s": {"300 K": [210, 210, 210, 210], "600 K": [210, 210, 210, 210], "900 K": [210, 210, 210, 220]}, "conductivity_over_relaxation_time_by_axis_1e18_per_ohm_m_s": {"a": {"300 K": [310, 310, 310, 340], "600 K": [320, 320, 320, 340], "900 K": [320, 320, 320, 340]}, "b": {"300 K": [97, 97, 98, 100], "600 K": [96, 96, 96, 100], "900 K": [97, 97, 98, 100]}, "c": {"300 K": [210, 210, 210, 190], "600 K": [210, 210, 210, 200], "900 K": [210, 210, 210, 200]}}, "undoped_seebeck_coefficient_microvolt_per_K": {"300 K": 2, "600 K": 5, "900 K": 8}, "undoped_seebeck_coefficient_with_scattering_by_density_of_states_microvolt_per_K": {"300 K": -3, "600 K": 4, "900 K": 9}, "undoped_seebeck_coefficient_by_axis_microvolt_per_K": {"a": {"300 K": 7, "600 K": 13, "900 K": 18}, "b": {"300 K": 7, "600 K": 7, "900 K": 6}, "c": {"300 K": -8, "600 K": -10, "900 K": -8}}, "undoped_conductivity_over_relaxation_time_1e18_per_ohm_m_s": {"300 K": 210, "600 K": 210, "900 K": 210}, "undoped_conductivity_over_relaxation_time_by_axis_1e18_per_ohm_m_s": {"a": {"300 K": 310, "600 K": 320, "900 K": 320}, "b": {"300 K": 97, "600 K": 96, "900 K": 97}, "c": {"300 K": 210, "600 K": 210, "900 K": 210}}, "undoped_carriers_of_each_sign_per_cm3": {"300 K": 3.2e+21, "600 K": 3.3e+21, "900 K": 3.3e+21}, "fermi_level_below_the_valence_band_top_eV": {"300 K": [0.64, 0.64, 0.65, 0.71], "600 K": [0.64, 0.64, 0.65, 0.71], "900 K": [0.64, 0.64, 0.65, 0.71]}, "conductivity_mass_in_electron_masses": {"300 K": [0.72, 0.72, 0.73, 0.82], "600 K": [0.74, 0.74, 0.74, 0.81], "900 K": [0.75, 0.75, 0.76, 0.82]}, "seebeck_mass_in_electron_masses": {"300 K": [0.68, 0.68, 0.66, null], "600 K": [0.74, 0.74, 0.74, 0.8], "900 K": [0.79, 0.79, 0.79, 0.82]}, "highest_power_factor_over_relaxation_time_1e10_W_per_m_K2_s": {"300 K": null, "600 K": null, "900 K": 2.3}, "doping_at_that_power_factor_per_cm3": {"300 K": null, "600 K": null, "900 K": 1e+21}, "seebeck_coefficient_at_that_power_factor_microvolt_per_K": {"300 K": null, "600 K": null, "900 K": 10}, "overlap_of_these_bands_eV": 1.62}, "structure": {"cell": {"a": 4.323, "b": 8.699, "c": 16.436}, "sites": [["Y", "4g", 0, 0.2381, 0], ["Y", "4i", 0, 0, 0.2008], ["Pt", "8l", 0, 0.2474, 0.3518], ["Ge", "4i", 0, 0, 0.4275], ["Ge", "4j", 0.5, 0, 0.0739], ["Ge", "8l", 0, 0.3496, 0.2014]], "relaxed_in": "r²SCAN", "starting_structure": "a calculated one from the Materials Project"}, "ground_state": {"method": "r²SCAN", "program": "dft", "energy_above_hull_meV_per_atom": 0, "magnetic_order": "none"}, "notes_on_the_results": {"notes": ["The undoped crystal's own electrons and holes change the coefficient by 10 μV/K or more up to 10²¹ per cm³ at 300 K, up to 10²¹ at 600 K and up to 10²¹ at 900 K, and the second set's often at heavier doping and lower temperature too. Those values hang on the overlap, and on giving electrons and holes the same relaxation time. HSE06 gives these bands no gap.", "The bands have an overlap of 1.62 eV, against an overlap of 1.59 eV without spin–orbit coupling. A narrow gap or an overlap can change much with the method, and these results with it.", "Within 0.3 eV of their top, the valence bands have maxima at a point near k = (0.17, 0, 1) (2 valleys), at a point near k = (0.05, 0, 0.86) (4 valleys, 0.02 eV lower), at a point near k = (0, 0, 0.24) (2 valleys, 0.05 eV lower), at a point near k = (0.1, 0.24, 1) (4 valleys, 0.09 eV lower) and further off at other points. Here k is in the reciprocal axes of the conventional cell. Valleys with a barrier of under 15 meV between them count as one. Where two bands cross, the interpolation can make the crossing look like a valley.", "The sums count the calculated bands' states within 1.2 eV of the band edges, with BoltzTraP2's limit on the Fermi function's argument (fd._FD_XMAX) set to 60. For the second set, our script finds the mean squared velocity at each energy in bins of 0.005 meV, on up to eight randomly shifted k-meshes.", "BoltzTraP2 interpolated the bands from 2,183 k-points that symmetry leaves distinct, and misses further points in and around the overlap by about 2 meV. The crystal's lattice planes lie up to 8.2 Å apart, so each k-point near a band edge was put on a line of 12 across the zone, at right angles to those planes. As a check, the sums were repeated with lines of half as many, and with a Fourier series that is smoother from one line to the next, and on a coarser mesh of the interpolated bands, each time with other random shifts. That changes the given tables of Seebeck coefficients and conductivities by 4% or less, with a coefficient's size taken as at least 86 μV/K and at most 500. Any that it changes by over 5%, or doesn't give, is null, as is an axis's coefficient wherever its conductivity is. So is any mass or power factor that rests on one, or itself changes by over 10%, or whose best doping isn't settled.", "If the real crystal has a gap, even HSE06 may leave it too narrow or closed, since the structure was relaxed without one, which can move the bonds that set it.", "The undoped values hang on the overlap, and the coefficient above all on the assumption that electrons and holes have the same relaxation time. At 300 K the two sets disagree even in its sign, so the bands alone don't settle it.", "The highest power factor is sought among the dopings of 10¹⁷ to 10²¹ per cm³ that give the coefficient the carriers' own sign, and leave the Fermi level within 0.5 eV of the overlap. At 900 K it is still rising at one of those limits. At 900 K its coefficient is under 100 μV/K in size, so the carriers' own conduction of heat would leave a poor thermoelectric."]}, "run_times": {"this_property": ["r²SCAN+SOC single point with band energies, 7 runs (16 atoms, 192 k-points): from 48 s (bands at 30 k-points) to 1.7 min (bands at 128 k-points) on 16 vCPUs (AMD EPYC), summing to 11 min.", "r²SCAN+SOC single point with band energies, 9 runs (16 atoms, 192 k-points): from 2.3 min (bands at 166 k-points) to 8.3 min (bands at 165 k-points) on 16 vCPUs (Intel Xeon), summing to 35 min.", "BoltzTraP2, band interpolation and Boltzmann transport, 4 runs (16 atoms, 19 bands): from 51 s to 1.8 min (both of those: 2,183 irreducible k-points) on 4 vCPUs (AMD EPYC), summing to 5.1 min.", "BoltzTraP2, band interpolation and search for valleys (16 atoms, 19 bands, 701 irreducible k-points): 14 s on 4 vCPUs (AMD EPYC).", "Together these used 13 vCPU-hours."]}}